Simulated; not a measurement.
{"formula": "Sr3Ga2P4", "space_group": "C2/c", "property": "surface energy and band edges", "of": {"face": "(0 0 1)", "terminations": ["Sr, with GaP at 1.14 Å beneath it as cut", "GaP, with Sr at 0.27 Å beneath it as cut"]}, "method": {"name": "r²SCAN on a slab", "program": "dft"}, "notes": ["The cut breaks 10.4 Sr–P (3.01 to 3.48 Å) and 3.0 Ga–P (2.38 Å) bonds per nm², for the two new faces together.", "The slab's two sides differ, so its energy and stress are their means, and any pair of numbers is in the order of the terminations.", "The slab is bare and stoichiometric. A learned potential (PET-OMat) chose its cut.", "The remaining notes are on the crystal's structure and ground state.", "The gap in r²SCAN is typically 20 to 30% too narrow, by our tests."], "caution": "Some of these results are doubtful; see the notes after them.", "values": {"mean_surface_energy_J_per_m2": null, "ionisation_energy_eV": null, "electron_affinity_eV": null}, "structure": {"cell": {"a": 13.201, "b": 10.219, "c": 6.661, "beta": 90.41}, "sites": [["Sr", "4e", 0, 0.1003, 0.25], ["Sr", "8f", 0.1235, 0.3712, 0.5393], ["Ga", "8f", 0.2037, 0.1205, 0.9174], ["P", "8f", 0.1194, 0.3231, 0.0224], ["P", "8f", 0.1581, 0.0817, 0.5757]], "relaxed_in": "r²SCAN", "starting_structure": "a calculated one from the Materials Project", "slab": {"atoms": 54, "thickness_A": 20.0, "surface_cell": {"a": 8.35, "b": 8.35, "gamma": 104.5}}}, "ground_state": {"method": "r²SCAN", "program": "dft", "energy_above_hull_meV_per_atom": 0, "magnetic_order": "none"}, "notes_on_the_results": {"notes": ["As cut, the slab has an electric field inside, from a polar cut or from charge that passes between its sides, and it wasn't relaxed. Another termination of this face needn't have one. Such a field tilts a slab's levels, and makes its energy depend on its thickness. So its figures are unreliable, and none is given as a value.", "The remaining notes are on the crystal's structure and ground state.", "Learned potentials relaxed some other structures of this formula and put them higher, and DFT didn't calculate them, so one may still be lower."], "on_the_method": {"known_error": "None applies, since it gives no value."}}, "run_times": {"this_property": ["The learned potential PET-OMat, first guess at the structure, which DFT may not use (18 atoms): 8 s on 4 vCPUs (AMD EPYC).", "The learned potential PET-OMat, screening and relaxations of candidate slabs, 3 runs (at most 128 atoms): from 70 s (1 face) to 9.8 min (14 faces) on 16 vCPUs (AMD EPYC), summing to 12 min.", "r²SCAN relaxation in a fixed cell, 8 runs (cell with vacuum): from 19 s (36 atoms, 6 k-points, 5 steps) to 97 s (108 atoms, 4 k-points, 5 steps) on 16 vCPUs (AMD EPYC), summing to 6.6 min.", "r²SCAN single point, 17 runs: from 15 s (36 atoms, 12 k-points, cell with vacuum) to 7.7 min (108 atoms, 28 k-points, cell with vacuum) on 16 vCPUs (AMD EPYC), summing to 26 min.", "r²SCAN single point, 5 runs: from 12 s (18 atoms, 36 k-points) to 43 s (36 atoms, 4 k-points, cell with vacuum) on 4 vCPUs (AMD EPYC), summing to 2.3 min.", "r²SCAN single point with band energies, 4 runs (cell with vacuum): from 62 s (54 atoms, 12 k-points, bands at 20 k-points) to 6.9 min (108 atoms, 6 k-points, bands at 17 k-points) on 16 vCPUs (AMD EPYC), summing to 12 min.", "r²SCAN single point with band energies, 2 runs (18 atoms, bands at 1 k-point): 12 s (16 k-points) and 18 s (36 k-points) on 4 vCPUs (AMD EPYC).", "HSE06 single point with band energies (18 atoms, 36 k-points, bands at 4 k-points): 30 s on 32 vCPUs (AMD EPYC).", "HSE06 single point (72 atoms, 2 k-points, cell with vacuum): 41 min on 32 vCPUs (AMD EPYC).", "HSE06 single point, 3 runs (cell with vacuum): from 9.2 min (36 atoms, 4 k-points) to 28 min (72 atoms, 2 k-points) on 16 vCPUs (AMD EPYC), summing to 49 min.", "Together these used 51 vCPU-hours.", "These runs were for 5 cuts of its faces together."]}}